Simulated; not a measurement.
{"formula": "Th3Ni3Sn4", "space_group": "I-43d", "property": "plasma frequency and Fermi velocity", "method": {"name": "r²SCAN", "program": "The DFT code and BoltzTraP2 26.3.1", "known_error": "In our tests on 28 metals, its plasma frequencies missed the measured ones by 13% in the median and were mostly too high, most of all in the magnets Fe and FeSn, at 1.7 and 2.6 times the measured."}, "notes": ["BoltzTraP2 interpolated the bands from 328 irreducible k-points. The sums over the Fermi surface are at 300 K, without spin–orbit coupling. The plasma frequency is Drude's, unscreened. All electrons are taken to have one mean free path λ, which isn't calculated. Correlations that make electrons heavier are left out."], "values": {"plasma_frequency_eV": 1.41, "rms_fermi_velocity_1e5_m_per_s": 1.16, "resistivity_times_mean_free_path_1e-16_ohm_m2": 33.9}, "structure": {"cell": {"a": 9.656}, "sites": [["Th", "12a", 0.375, 0, 0.25], ["Ni", "12b", 0.875, 0, 0.25], ["Sn", "16c", 0.0768, 0.0768, 0.0768]], "relaxed_in": "r²SCAN", "starting_structure": "a calculated one from the Materials Project"}, "ground_state": {"method": "r²SCAN", "program": "dft", "energy_above_hull_meV_per_atom": 20, "magnetic_order": "none"}, "notes_on_the_results": {"notes": ["On their own k-mesh, these sums have 1.28 states per eV and atom at the Fermi level."]}, "run_times": {"this_property": ["r²SCAN single point with band energies, 9 runs (20 atoms, 5×5×5 k-mesh): from 10 s (bands at 16 k-points) to 2.1 min (bands at 320 k-points) on 16 vCPUs (AMD EPYC), summing to 11 min.", "BoltzTraP2, band interpolation and Boltzmann transport, 5 runs (20 atoms, 12 bands): from 3 s (16 irreducible k-points) to 7 s (328 irreducible k-points) on 4 vCPUs (Intel Xeon), summing to 21 s.", "Together these used 3.0 vCPU-hours."]}}